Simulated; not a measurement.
{"formula": "ZnWO4", "space_group": "P2/c", "property": "an insulator's quasiparticle gap, as photoemission measures it", "method": {"name": "G₀W₀, starting from the crystal as relaxed in r²SCAN", "program": "dft", "settings": {"start": "r²SCAN"}, "as_run": ["G₀W₀ from r²SCAN, by the DFT code, on the structure that r²SCAN relaxed in the DFT code, with the screening's full dependence on frequency and without spin–orbit coupling or phonons. G₀W₀'s gap includes the effect of the self-energy's off-diagonal terms."], "by_quantity": ["band gap, least direct gap: G₀W₀ from r²SCAN"], "in_general": "One step of many-body perturbation theory corrects a starting functional's band edges for screened exchange and correlation. Excitons, phonons and spin–orbit coupling, which usually lower absorption edges, are left out. Started from r²SCAN it averaged 0.1 eV above 24 simple solids' measured gaps, and started from HSE06 0.3, scattering by 0.2. Those tests extrapolated the basis, where this calculation takes the DFT code's correction for it, and their errors needn't hold where compact d or f levels form a band edge. None of these tests had the self-energy's off-diagonal terms. The DFT code calculates the quasiparticle levels. Our own scripts extrapolate them in k-points, apply the DFT code's correction for the incomplete basis and the effect of its off-diagonal terms, interpolate the corrections onto the crystal's denser bands, and for heavy atoms may estimate spin–orbit coupling from its effect in r²SCAN."}, "caution": "Some of these results are doubtful; see the notes after them.", "structure": {"cell": {"a": 4.675, "b": 5.725, "c": 4.912, "beta": 90.57}, "sites": [["Zn", "2e", 0, 0.1797, 0.25], ["W", "2f", 0.5, 0.683, 0.25], ["O", "4g", 0.2438, 0.124, 0.5969], ["O", "4g", 0.2832, 0.394, 0.0635]], "relaxed_in": "r²SCAN", "starting_structure": "a measured one from the Crystallography Open Database"}, "values": {"band_gap_by_G₀W₀_from_r²SCAN_in_eV": 4.63, "least_direct_gap_by_G₀W₀_from_r²SCAN_in_eV": 4.63, "excess_of_the_least_direct_gap_over_the_band_gap_by_G₀W₀_from_r²SCAN_in_eV": 0}, "notes_on_the_results": {"notes": ["G₀W₀ from r²SCAN, by the DFT code, on the structure that r²SCAN relaxed in the DFT code, with the screening's full dependence on frequency and without spin–orbit coupling or phonons. G₀W₀'s gap includes the effect of the self-energy's off-diagonal terms.", "Band gap by G₀W₀: 4.63 eV, direct, at the zone-boundary point k = (0, 0.5, 0). Other k-points, in another valley or along a flat band, lie so near an edge in energy that whether the gap is direct is too close to tell. Taken at face value, the valence band is about as high at a point near k = (0.33, 0, −0.17) as at the zone-boundary point k = (0, 0.5, 0). In r²SCAN the valence-band top is at a point near k = (0.01, 0.17, 0.28), where G₀W₀'s band is too near its own top to tell which is higher. Here k is in the reciprocal axes of the conventional cell.", "In r²SCAN, G₀W₀'s two edge states lie 3.34 eV apart. The quasiparticles' weights Z are 0.76 at the top and 0.80 at the bottom.", "Convergence: 48 k-points, with the screening and the empty bands cut off at 100 eV, give an unconverged 4.56 eV between the two states that form the edges once the basis is corrected, but before the bands mix. Extrapolating the mesh, from 32 and 48 points, changes that by −0.04 eV. The DFT code's own correction for the incomplete basis, taken from two further runs on that finer mesh, one without it and one with it and with the program's own choice of bands and screening cutoff, changes it by +0.14 eV. The self-energy's off-diagonal terms, which let the bands mix, are from one more run on that mesh, and change the gap by −0.03 eV. An edge lies between the mesh's points, where the correction is interpolated. The numerical error is about ±0.26 eV, mostly from the basis. That error's share from the basis isn't measured for this crystal, but is taken as 40% of the correction, and at least 0.25 eV. That of the mixing isn't estimated, and is left out.", "Where r²SCAN mixes Zn's filled 3d levels into the valence top, the off-diagonal terms can undo part of that and raise the top, though no second code has checked by how much. The weights Z, the gaps between the same states and any remark on the bands' order are for the states before they mix. The compact d levels of Zn converge very slowly with the basis in GW, so where they form a band edge, the gap rests on the DFT code's correction for that basis, and may be off by a few tenths of an eV. But its accuracy isn't established for Zn, where the error may be larger. Spin–orbit coupling changes r²SCAN's gap by under 0.02 eV.", "The self-energy's off-diagonal terms, which G₀W₀ usually leaves out, are included here."], "on_the_method": {"caveats": ["Where r²SCAN mixes Zn's filled 3d levels into the valence top, the off-diagonal terms can undo part of that and raise the top, though no second code has checked by how much. The weights Z, the gaps between the same states and any remark on the bands' order are for the states before they mix. The compact d levels of Zn converge very slowly with the basis in GW, so where they form a band edge, the gap rests on the DFT code's correction for that basis, and may be off by a few tenths of an eV. But its accuracy isn't established for Zn, where the error may be larger.", "The self-energy's off-diagonal terms, which G₀W₀ usually leaves out, are included here.", "An edge lies between the mesh's points, where the correction is interpolated. The numerical error is about ±0.26 eV, mostly from the basis. That error's share from the basis isn't measured for this crystal, but is taken as 40% of the correction, and at least 0.25 eV. That of the mixing isn't estimated, and is left out."], "uncertainty_of_the_calculation": {"band gap": "0.26 eV"}}}, "run_times": {"this_calculation": ["G₀W₀@r²SCAN quasiparticle energies with their ground state (12 atoms, 32 k-points, 349 bands, 100 eV screening cutoff): 13 min on 4 vCPUs (Intel Xeon).", "G₀W₀@r²SCAN quasiparticle energies with their ground state (12 atoms, 48 k-points, 349 bands, 100 eV screening cutoff): 14 min on 16 vCPUs (Intel Xeon).", "G₀W₀@r²SCAN quasiparticle energies without the basis correction, with their ground state (12 atoms, 48 k-points, 349 bands, 100 eV screening cutoff): 59 s on 4 vCPUs (Intel Xeon).", "G₀W₀@r²SCAN quasiparticle energies with the basis correction, with their ground state (12 atoms, 48 k-points, 257 bands, 101 eV screening cutoff): 71 s on 4 vCPUs (Intel Xeon).", "G₀W₀@r²SCAN quasiparticle energies with the basis correction and off-diagonal terms, with their ground state (12 atoms, 48 k-points, 257 bands, 101 eV screening cutoff): 86 s on 4 vCPUs (Intel Xeon).", "r²SCAN single point with band energies, 2 runs (12 atoms, 72 k-points): 5 s (bands at 20 k-points) and 7 s (bands at 2 k-points) on 4 vCPUs.", "r²SCAN+SOC single point with band energies (12 atoms, 72 k-points, with a search for the band edges over many further k-points): 6.0 min on 16 vCPUs (Intel Xeon).", "Together these used 6.6 vCPU-hours."]}}